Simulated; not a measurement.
{"formula": "KNa2BO3", "space_group": "Pmmn", "property": "point defect", "of": {"defect": "Ba on K's site"}, "method": {"name": "HSE06 supercell at one k-point, with the atoms held where r²SCAN left them after a search in PBEsol, and corrected for its size", "program": "VASP 6.6.1, with our DFT code for the band gap and the permittivities, and pydefect 0.10.1 for the correction", "known_error": "Twenty donors' levels were 0.13 eV from measured ones on average, but the eight deeper than 0.1 eV were 0.3 off and the worst 1.2."}, "notes": ["Charges from +1 to −1 were calculated, in a supercell of 56 atoms whose images lie 9.9 Å apart. There, at one mean-value k-point, away from Γ, VASP relaxed ten defect structures with PBEsol, and then, with r²SCAN, the best at each charge that the defect held. A relaxation stops, often at its first step in the second functional, once it is predicted to gain under 4 meV more in the first or 8 meV in the second, and that gain is counted. One that runs out of steps may have up to 50 meV left. The size correction (after Kumagai and Oba) uses a static permittivity of 6.1 to 6.6 by axis.", "Only the nearest neighbours are listed, so longer bonds may be left out.", "The remaining notes are on the crystal's structure and ground state.", "The gap in r²SCAN is typically 20 to 30% too narrow, by our tests."], "caution": "Some of these results are doubtful; see the notes after them.", "structure": {"origin_choice": 2, "cell": {"a": 5.581, "b": 5.983, "c": 5.55}, "sites": [["K", "2a", 0.25, 0.25, 0.0779], ["Na", "4e", 0.25, 0.5208, 0.6255], ["B", "2b", 0.25, 0.75, 0.2041], ["O", "2b", 0.25, 0.75, 0.9558], ["O", "4f", 0.5371, 0.25, 0.6648]], "relaxed_in": "r²SCAN", "starting_structure": "a measured one from the Crystallography Open Database"}, "values": {"host_band_gap_eV": 4.68, "stable_charges": [1, 0], "transition_levels": [{"charges": "+1/0", "above_valence_band_eV": 4.51, "below_conduction_band_eV": 0.17, "kind": "shallow donor"}]}, "ground_state": {"method": "r²SCAN", "program": "our DFT code", "energy_above_hull_meV_per_atom": 0, "magnetic_order": "none"}, "notes_on_the_results": {"notes": ["VASP then ran HSE06 on two of the defect's structures and on the perfect cell, with the atoms held. Those are the states that were stable in r²SCAN or might become so, and the hybrid hasn't tested any other charge. The valence-band top is the perfect cell's highest level, moved by r²SCAN's step from its k-point to the true top, and the gap of 4.7 eV is HSE06's by our DFT code.", "As the Fermi level rises through the gap, the defect's charge goes from +1 to 0. (+1/0) is shallow: no deeper state of its electron was found, and a hydrogen-like model with a calculated band mass of 0.51 free-electron masses binds it by roughly 0.17 eV. No negative state was found to be stable in the gap.", "Counting from the valence-band top, the study from r²SCAN's energies, in the same gap, has (+1/0) shallow, about 0.17 eV from the conduction-band bottom by a hydrogen-like model.", "At a charge of +1, it has 6 O at 2.75 to 2.90 Å, 4 B at 3.03 to 3.20 Å and 2 Na at 3.12 Å, where K had 6 O at 2.80 to 3.07 Å, 2 Na at 2.99 Å and 4 B at 3.07 to 3.20 Å.", "In HSE06 some of the charge is in a band at a charge of 0, so that state is left out.", "At a charge of −1 the extra electrons spread widely from each of the search's usual starting structures that settled in PBEsol, whose conduction band lies too low. So four distorted starting structures were relaxed again at a k-point where that band lies 0.85 eV higher. None gave a settled structure with those electrons localised in the gap. A DX centre isn't ruled out.", "These further numbers aren't settled. A state at a charge of 0 isn't counted, since some of the charge is in a band. If it is counted, then by HSE06's own states, at +1 and 0, (+1/0) lies 0.07 eV inside the conduction band. The energy of so spread an electron depends on the cell. At its one k-point, the perfect crystal's lowest empty level lies 0.58 eV above the conduction-band bottom, and the electron gains up to 0.18 eV by exchange with itself.", "A shallow level's depth isn't the hybrid's own, since the model takes its mass and permittivity from the study in r²SCAN. HSE06 often makes so wide a gap too narrow, by a few tenths of an eV or, in the widest, by over 2 eV, so levels may lie further from one edge or both than is given, and one just inside the true gap may be missed."]}, "run_times": {"this_property": ["Our DFT code, r²SCAN single point (14 atoms, 54 k-points): 7 s on 4 vCPUs (AMD EPYC).", "Our DFT code, HSE06 single point (14 atoms, 36 k-points): 19 s on 16 vCPUs (AMD EPYC).", "Our DFT code, r²SCAN single point with band energies (14 atoms, 108 k-points, bands at 4 k-points): 9 s on 4 vCPUs (AMD EPYC).", "Our DFT code, r²SCAN DFPT Γ-point phonons, permittivity and Born charges with their ground state (14 atoms, 54 k-points, further k-points of its own for the field's response): 24 s on 16 vCPUs (AMD EPYC).", "pydefect, finite-size charge corrections, 10 runs: 2 to 3 s each on 4 vCPUs (AMD EPYC), summing to 22 s.", "Its runs, timed or not, include those on the perfect crystal, and the semilocal search for the defect's structures."]}}